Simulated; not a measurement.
{"formula": "Nb3AsTe3", "space_group": "P6_3/m", "property": "optical response and colour of a metal", "method": {"name": "r²SCAN", "program": "dft", "known_error": "In our tests on 21 metals, its reflectance near 633 nm missed the measured one by 4 percentage points in the median, but by 19 to 28 in copper, TiN and AuAl₂, and in an earlier test by 38 in VN."}, "notes": ["The spectrum is that of independent particles, without local fields or spin–orbit coupling. The free electrons' damping isn't calculated, but taken as 0.1 eV. The transitions between bands are smeared by 0.1 eV, and their lifetimes, which would smooth peaks and dips, are left out.", "A reflectance is a flat surface's at normal incidence, and the colour is that of its mirror reflection in daylight. They and ε are means over polarisations. The film is free-standing and has that mean ε, and the sunlight is AM1.5G. The sphere is far smaller than the wavelength, and a value for a range is a mean over photon energy. The dip is the lowest clear local minimum from 390 to 750 nm, and its place is only rough.", "The lowest plasmon is taken as the first energy at which ε₁ rises through zero with an ε₂ under 2, or under 5 if that zero is sharp. The strongest peak of energy loss can lie far higher. Over 8 eV ε₁ often grazes zero, so the plasmon can be many eV wide, and another zero could have counted. Its energy hasn't been tested against measurement."], "structure": {"cell": {"a": 10.495, "c": 3.581}, "sites": [["Nb", "6h", 0.5043, 0.1256, 0.25], ["As", "2c", "1/3", "2/3", 0.25], ["Te", "6h", 0.3305, 0.2788, 0.25]], "relaxed_in": "r²SCAN", "starting_structure": "a calculated one from the Materials Project"}, "values": {"unscreened_plasma_energy_of_free_electrons_eV": 1.63, "least_unscreened_plasma_energy_over_polarisations_eV": 1.25, "polarisation_of_plasmon_and_onset": "along c", "lowest_plasmon_eV": 19.18, "interband_onset_eV": null, "reflectance_percent": {"450 nm": 35, "550 nm": 40, "633 nm": 38, "650 nm": 38}, "permittivity_at_633_nm": {"ε1": 7.1, "ε2": 11}, "dip_in_reflectance": {"wavelength_nm": 450, "reflectance_percent": 35}, "interband_ε2": {"0.5 eV": 32, "0.75 eV": 24, "1 eV": 19, "1.25 eV": 21, "1.5 eV": 21, "2 eV": 11, "3 eV": 11, "5 eV": 11}, "colour_CIELAB": {"L*": 69, "a*": -2, "b*": 5, "C*": 5}, "sunlight_absorbed_by_an_opaque_piece_percent": 55, "daylight_through_a_10_nm_film_percent": 35, "width_of_hyperbolic_range_eV": 0.0, "absorption_of_a_small_sphere_in_water_um2_per_um3": {"400 to 700 nm": 12, "700 to 1350 nm": 6.5}, "mean_interband_ε2_from_800_to_2500_nm": 23}, "ground_state": {"method": "r²SCAN", "program": "dft", "energy_above_hull_meV_per_atom": 0, "magnetic_order": "none"}, "notes_on_the_results": {"notes": ["The free electrons' plasma energy is 1.63 eV (1.3 across c and 2.2 along c). The plasmon is given for light polarised along c, where the crystal conducts best. That polarisation's ε₁ first rises through zero at 0.72 eV, but with an ε₂ of 22 that is too damped to count as a plasmon. The lowest zero that is sharp, or has little loss, is the plasmon at 19.18 eV.", "Up to 8 eV, the mean ε₂ of the transitions between bands has a local peak of 14 at 3.4 eV. For light polarised along c, the ε₂ of the transitions between bands is already over 1 at 0.3 eV, the lowest energy that is looked at, so no onset is given. A clear window, in which it stays under 1 just above the plasmon, is looked for only where the plasmon lies under 5 eV.", "Between 0.5 and 5 eV, a small sphere of it in water absorbs with its most prominent peak at 1.68 eV, where its cross-section for each volume is 13 μm² per μm³ and ε is 0.98 + 10i for the polarisation that absorbs most. By 5 eV that cross-section has risen further, to 44. The sphere's plasmon needs ε₁ near −3.5 and a small ε₂.", "From 3.60 eV to 5.30 eV, ε₁ is negative for one polarisation and positive for another, and that is the widest of several such stretches. But to count as hyperbolic it has to be larger in size than ε₂ in both, and no such range is 0.05 eV wide. Within that stretch it comes nearest at 4.44 eV, where ε is 4.9 + 12i across c and −3.1 + 8.7i along c."]}, "run_times": {"this_property": ["r²SCAN single point with independent-particle optics (14 atoms, 300 k-points, 125 empty bands): 17 min on 16 vCPUs (AMD EPYC)."]}}